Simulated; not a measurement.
{"formula": "Fr2MoF6", "space_group": "I4/mmm", "property": "magnetic ground state among collinear orders", "method": {"name": "r²SCAN+U (U = 2.7 eV on Mo)", "program": "dft", "known_error": "On oxides and halides with a U in our tests, it told rightly whether a magnet has a net moment or is an antiferromagnet in 158 of 184, missed measured ordered moments by 0.3 μB on average, and gave an order to 10 of 11 that really have none."}, "notes": ["The moments are spins alone, and a site's is that within a sphere whose radius is about 0.4 of its atom's shortest bond. That holds only a third to three quarters of a 4d or 5d ion's spin.", "A label such as F1 counts that element's sites, in the structure's order.", "The values with spin–orbit coupling rest on a further run, with no atom moved and the spins started along c. All the others leave it out.", "Nearly all the compounds of Fr from which the hull is built are copies of like elements' compounds, so a missing competing phase is likelier than usual.", "The gap in r²SCAN+U may be too narrow, but a U on Mo or W can also open a gap in a crystal that is really a metal.", "With a U, an order of the d orbitals can distort a crystal far more than it really does."], "caution": "Some of these results are doubtful; see the notes after them.", "values": {"magnetic_order": "ferromagnetic", "kind_of_order_is_decided_in_this_method": false, "net_moment_μB_per_formula_unit": 2.0, "magnetisation_T": 0.12, "site_moments_μB": {"Mo": 1.09, "F1": 0.05}, "with_spin_orbit": {"sizes_of_spin_moments_μB": {"Mo": 1.09}, "net_spin_moment_μB_per_formula_unit": 2.0}, "without_it_on_the_same_k_points": {"sizes_of_spin_moments_μB": {"Mo": 1.09}, "net_spin_moment_μB_per_formula_unit": 2.0}, "list_of_orders": [{"order": "spins opposed in none of the Mo–Mo pairs at 6.45 Å and all at 6.66 Å", "energy_meV_per_magnetic_atom": -0.1}, {"order": "spins opposed in half of the Mo–Mo pairs at 6.45 Å and half at 6.66 Å", "energy_meV_per_magnetic_atom": 0.0}, {"order": "spins opposed in all of the Mo–Mo pairs at 6.45 Å and half at 6.66 Å", "energy_meV_per_magnetic_atom": 0.0}, {"order": "parallel spins", "energy_meV_per_magnetic_atom": 0}]}, "structure": {"cell": {"a": 6.447, "c": 9.718}, "sites": [["Fr", "4d", 0, 0.5, 0.25], ["Mo", "2a", 0, 0, 0], ["F", "4e", 0, 0, 0.2073], ["F", "8h", 0.2132, 0.2132, 0]], "relaxed_in": "r²SCAN+U (U = 2.7 eV on Mo)", "starting_structure": "a guess, made by putting other elements into another crystal's structure, with its cell estimated from like compounds, by learned potentials and a fit to DFT's volumes"}, "ground_state": {"method": "r²SCAN+U", "program": "dft", "energy_above_hull_meV_per_atom": 0}, "notes_on_the_results": {"notes": ["By their coarse meshes of k-points, the list's energies can be several meV off.", "The lowest orders that were compared lie within 1 meV per magnetic atom of each other, so in this method the crystal would order only below about 10 K, if at all, unless other pairs of spins couple more strongly.", "The crystal's relaxation began in space group Fm-3m with 9 atoms in the primitive cell, and didn't keep that symmetry.", "The magnetic order is undecided, since the lowest states are too close to rank with confidence. One of them has opposed spins and no net moment, and the values are for another.", "No state is clearly lower than this one, of those found from five collinear starts. The list's distances and energies, per Mo, are from rougher runs with fewer k-points, on the structure relaxed from parallel spins. With the full k-points, and relaxed only where that promised a gain, the best other state lies 0.1 meV per Mo lower. That is so slight that parallel spins are shown by convention. In the rougher runs, an opposed order at 0.0 meV per Mo has a gap in r²SCAN+U that is 0.07 eV wider than parallel spins'. The list leaves out the state without moments, which lies at +1965.", "The electrons with a U may settle in several states, and this is the lowest that a search found in this cell. The orbitals with a U have less symmetry than the starting structure, and the atoms were free to follow. A run that starts from free atoms' orbitals, with high parallel spins, ends instead in a metal. That lies 66 meV per atom above the lowest state that a search of the orbitals finds, with both on a starting guess that a learned potential had relaxed and DFT hadn't."]}}